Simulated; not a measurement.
{"formula": "ScMgRuPt", "space_group": "F-43m", "property": "relaxed structure and formation energy", "method": {"name": "r²SCAN", "program": "our DFT code", "known_error": "On alloys and other crystals with few anions or none in our tests, it missed measured formation enthalpies by 0.05 eV per atom and volumes by 1.5% on average. Its competing phases and elements may have used any of our builds. Put on one zero, their energies agreed within 0.13 meV per atom in nine of ten, but about one magnetic run in fifty ended in another state."}, "notes": ["A learned potential took the relaxation's first steps, and DFT finished it. No distortion of lower symmetry was looked for, except any that an order of spins or orbitals brings, so the crystal may be unstable against one.", "The values with spin–orbit coupling rest on a further run, with no atom moved. All the others leave it out. In our tests on six compounds, our DFT code and VASP differed by 0.01 eV per atom on average in the coupling's effect on the formation energy.", "The hull is built from a list of measured and predicted phases of these elements, in the same method. Most of those were relaxed by a learned potential and then loosely by DFT, which in a few left the potential's cell as it was.", "In our tests the cohesive energies of 22 transition metals missed by 0.4 eV per atom on average, and a compound carries its elements' errors in proportion.", "The states at the Fermi level are averaged over about 0.1 eV.", "The formation energy is relative to hcp Sc (ferromagnetic in r²SCAN, unlike the real metal; the moments lower that metal by about 40 meV per Sc atom), hcp Mg, hcp Ru and fcc Pt.", "Our list of phases has no other structure of this formula, so none was compared."], "structure": {"cell": {"a": 6.339}, "sites": [["Sc", "4a", 0, 0, 0], ["Mg", "4b", 0.5, 0.5, 0.5], ["Ru", "4c", 0.25, 0.25, 0.25], ["Pt", "4d", 0.75, 0.75, 0.75]], "relaxed_in": "r²SCAN", "before_relaxation": {"source": "a calculated one from the Alexandria database", "space_group": "F-43m", "cell": {"a": 6.38}, "sites": [["Sc", "4a", 0, 0, 0], ["Mg", "4b", 0.5, 0.5, 0.5], ["Ru", "4c", 0.25, 0.25, 0.25], ["Pt", "4d", 0.75, 0.75, 0.75]]}}, "values": {"formation_energy_eV_per_atom": -0.728, "energy_above_hull_meV_per_atom": 70, "cohesive_energy_eV_per_atom": 5.16, "band_gap_eV": 0.0, "states_at_fermi_level_per_eV_per_atom": 0.48, "unenhanced_sommerfeld_coefficient_mJ_per_K2_per_mol_of_atoms": 1.13, "density_g_per_cm3": 9.53, "volume_Å3_per_atom": 15.92, "magnetic_order": "none", "formation_energy_with_spin_orbit_eV_per_atom": -0.715, "band_gap_with_spin_orbit_eV": 0.0, "states_at_fermi_level_with_spin_orbit_per_eV_per_atom": 0.48, "dimensions_of_bonding": 3, "is_polar": false, "nearest_neighbours_Å": {"Mg–Ru": 2.74, "Sc–Pt": 2.74, "Sc–Ru": 2.74}, "neighbours": {"Sc": "4 Ru at 2.74 Å, 4 Pt at 2.74 Å and 6 Mg at 3.17 Å", "Mg": "4 Ru at 2.74 Å, 4 Pt at 2.74 Å and 6 Sc at 3.17 Å", "Ru": "4 Sc at 2.74 Å, 4 Mg at 2.74 Å and 6 Pt at 3.17 Å", "Pt": "4 Sc at 2.74 Å, 4 Mg at 2.74 Å and 6 Ru at 3.17 Å"}, "lowest_mixture_of_other_formulas": [{"formula": "Sc2RuPt", "space_group": "P4/mmm", "share_of_atoms": 0.5, "formation_energy_eV_per_atom": -1.041, "structure_is_from": "Alexandria"}, {"formula": "Mg2Pt", "space_group": "I4/mcm", "share_of_atoms": 0.375, "formation_energy_eV_per_atom": -0.739, "structure_is_from": "the Materials Project"}, {"formula": "Ru", "share_of_atoms": 0.125}], "energy_above_that_mixture_meV_per_atom": 70}, "notes_on_the_results": {"notes": ["No lower state came from starting with parallel or opposed spins."]}, "run_times": {"relaxation_and_ground_state": ["The learned potential PET-MAD, first guess at the structure, which DFT may not use (4 atoms): 12 s on 4 vCPUs (AMD EPYC).", "Our DFT code, r²SCAN single point, 7 runs: from 5 s (4 atoms, 5×5×5 k-mesh, spin-polarised) to 15 s (8 atoms, 256 k-points, spin-polarised, light settings) on 4 vCPUs (AMD EPYC), summing to 59 s.", "Our DFT code, r²SCAN relaxation, 2 runs (4 atoms, 4 steps): 8 s (9×9×9 k-mesh) and 17 s (15×15×15 k-mesh) on 4 vCPUs (AMD EPYC).", "Our DFT code, r²SCAN single point with band energies (4 atoms, 9×9×9 k-mesh, bands at 132 k-points): 8 s on 4 vCPUs (AMD EPYC).", "Our DFT code, r²SCAN single point with density of states (4 atoms, 13×13×13 k-mesh): 11 s on 4 vCPUs (AMD EPYC).", "Our DFT code, r²SCAN+SOC single point with density of states (4 atoms, 13×13×13 k-mesh): 9 s on 16 vCPUs (AMD EPYC).", "Together these used 10 vCPU-minutes."]}}